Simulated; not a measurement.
{"step": "Ge–H + H on an anion → bare Ge + H₂, in a cell of charge +1", "site": "a dangling bond on Ge, backed by three Ge", "place": "0.7 Å into the Ge from interface 1, the upper (001) face of Ge under Al₂O₃", "stack": "Al₂O₃ on Ge(001)", "series": ["H that takes the H off one passivated site (at H104, a dangling bond on Ge, backed by three Ge) in a stack of Al₂O₃ on Ge(001), by that H", "the step X–H + H on an anion → bare X + H₂, in a cell of charge +1 (X is the site's own atom), at the dangling bonds in a stack of Al₂O₃ on Ge(001)"], "model": "The clean cell has 242 atoms and is 11.4 × 11.4 Å in the plane. It repeats 17 Å of Ge and 13 Å of amorphous Al₂O₃, with no vacuum. The cell is a periodic stack of 17 Å of Ge(001), at its own r²SCAN lattice in the plane, and 13 Å of amorphous Al₂O₃, of about 3.1 g/cm³. The channel's two faces have 25 Ge–O and 4 Ge–H bonds, and 2 Ge–Ge between their own atoms. The film has just enough oxygen to close every shell. The learned potentials NEP89 and PET-MAD melted the film and cooled it over about 140 ps, with restraints that kept the faces' chosen bonds, the layers and a small dipole, and kept it from crystallising. It was chosen from several such quenches for a clean gap and a weak field in the channel, in r²SCAN. r²SCAN made and undid 12 defects in it, to let it settle, and relaxed its atoms and its period. A real interface has many local structures, and this is only one model. ", "method": "Plane-wave PAW DFT in our DFT code, with waves that fade out about a cutoff of 510 eV and end at 561, the one k-point (¼, ¼, ¼) and 0.01 eV of Gaussian smearing. A model of springs sketched routes for this step, with its possible partners and the sides from which they meet. PET-MAD and another learned potential followed those, and proposed 2 routes. The meta-GGA r²SCAN took a single point at each one's top, and relaxed the ends of each, with all atoms free in a fixed lattice. It ran a climbing-image nudged elastic band of five inner images on 2 of them, and the one with about the lowest top is given, with a preference for the named bonds and for low ends. The screened hybrid HSE06 then relaxed that route's ends and band again. The values in the double range-separated hybrid HISS are single points on HSE06's structures. A charge's periodic images are removed by this study's own solution of Komsa and Pasquarello's model for layered dielectrics. A band edge is the bulk's in the same functional, lined up by the potential in its layer. Every functional's start, top and end were solved with a search for lower electronic states. This is one step at one site of one model, and another mechanism can be lower. The energies have no vibrations, tunnelling or temperature.", "known_errors": "Against 10 measured activation energies of H₂'s reaction with dangling bonds and of the H's loss, with zero-point terms, HSE06 was 0.35 eV off on average (16% of their size). That missed our marks, but beat predicting no change between like cases. The others' mean misses were: HISS 0.36 eV (17%), r²SCAN 0.39 eV (18%). At the Si and Ge of a channel, its barriers counted from H₂ in the gas were on average 0.33 eV too low (21%), and its energies to free an H atom 0.48 eV too high (18%). Some of the measured barriers count from H₂ dissolved in the oxide, which could move that first error by 0.1 eV (6%) either way. Those are all in Si, SiGe, SiC or SiO₂, and no other material's, passivant's or step's energy was checked. This stack's HSE06 barrier for holes from Ge into amorphous Al₂O₃, as a mean over its interfaces, is 0.90 eV (28%) under one laboratory's measurement. In 162 cases drawn at random, a wider search from another seed found a top over 0.1 eV lower in r²SCAN for 11, by up to 1.05 eV (65% of its barrier). In 124 cases, VASP's r²SCAN barrier on the same structures differed by 0.01 eV on average (0.9%).", "notes": ["In HSE06 Ge93 doesn't end bare, but bonded to O189 too.", "In HSE06 and r²SCAN the program warned that an end may lie above its minimum, which would make the barrier from it too low.", "In r²SCAN another route's start, with the reactants placed otherwise, lies 0.06 eV under this one's, so the barrier from there is that much higher.", "The two paths differ in whether O167–Al229 changes, so some of the functionals' spread may come from that."], "conventions": "The reaction energy is the end's less the start's. Each is this route's own local minimum, with the reactants or the products side by side, and their lowest form can lie well under it. Atoms keep their numbers in the clean stack, but for added ones and the site's own H, which follow those, and z runs across the layers. Each near atom is given in one periodic image, so a bond may cross the cell's edge. An IAO charge is an atom's charge in our DFT code's intrinsic atomic orbitals. This thin cell's gap is wider than the bulk's, so it can hold a carrier on atoms that it would leave in a thick layer.", "bonds_in_HSE06": {"broken": ["Ge93–H243", "Al123–O220", "O167–Al229", "O189–H244"], "formed": ["Ge93–O189", "O220–Al229", "H243–H244"]}, "barrier_eV": {"HSE06": 2.3, "HISS": 2.53, "r²SCAN": 2.17}, "reverse_barrier_eV": {"HSE06": 1.39, "HISS": 1.51, "r²SCAN": 1.38}, "reaction_energy_eV": {"HSE06": 0.9, "HISS": 1.02, "r²SCAN": 0.79}, "agreement_of_the_functionals": {"spread_of_the_barrier": "0.36 eV, or 16% of HSE06's barrier", "all_give_the_reaction_energy_one_sign": true}, "paths": {"HSE06": {"distance_along_it_angstrom": [0.0, 1.22, 3.08, 4.64, 5.91, 6.1, 7.08], "uncorrected_energy_eV": [0.0, 0.09, 2.33, 1.13, 0.92, 0.94, 0.92], "lengths_angstrom": {"Ge93–O189": [3.38, 3.31, 2.48, 1.87, 1.85, 1.85, 1.85], "Ge93–H243": [1.51, 1.52, 1.94, 2.8, 3.35, 3.44, 3.02], "Al123–O220": [2.03, 2.44, 2.8, 2.93, 2.9, 2.9, 2.89], "O167–Al229": [1.95, 1.98, 2.05, 2.08, 2.32, 2.32, 2.31], "O189–H244": [0.96, 0.96, 1.5, 2.36, 2.52, 2.55, 3.08], "O208–H244": [2.47, 2.66, 2.61, 2.46, 2.62, 2.67, 2.74], "O220–Al229": [2.39, 2.23, 2.15, 2.1, 1.94, 1.95, 1.95], "H243–H244": [2.24, 1.91, 0.84, 0.75, 0.74, 0.74, 0.74]}}, "r²SCAN": {"distance_along_it_angstrom": [0.0, 1.15, 2.4, 3.79, 5.31, 6.52, 7.53], "uncorrected_energy_eV": [0.0, -0.04, 0.27, 2.21, 1.02, 0.82, 0.8], "lengths_angstrom": {"Ge93–O189": [3.39, 3.48, 3.19, 2.49, 1.88, 1.86, 1.86], "Ge93–H243": [1.51, 1.51, 1.53, 1.95, 2.84, 3.42, 3.03], "Al123–O220": [2.05, 2.15, 2.6, 2.8, 2.93, 2.89, 2.88], "O189–H244": [0.96, 0.96, 0.96, 1.5, 2.34, 2.59, 3.07], "O208–H244": [2.48, 2.58, 2.69, 2.6, 2.46, 2.68, 2.72], "O220–Al229": [2.36, 2.37, 2.18, 2.15, 2.12, 1.97, 1.98], "H243–H244": [2.26, 2.21, 1.66, 0.85, 0.75, 0.74, 0.74]}}}, "hydrogen's_vibrations_in_r²SCAN": {"moving_atoms_with_all_others_held": ["H243", "H244"], "harmonic_modes_per_cm": {"start": [436, 496, 576, 945, 2220, 3729], "top": ["843i", 342, 843, 1006, 1321, 2763], "end": [174, 256, 343, 398, 546, 4387]}, "zero_point_energy_to_add_eV": {"barrier": {"H": -0.132, "D": -0.093}, "reverse_barrier": {"H": 0.011, "D": 0.007}, "reaction_energy": {"H": -0.142, "D": -0.101}}}, "rates": {"about": "Estimates as (kT/h) exp(−barrier/kT), with any zero-point term above, and with no entropy or tunnelling. They are for atoms that already lie as at that end, so the supply of a reactant isn't in them. A barrier under 0.15 eV has none, nor has a path with no top between its ends, or an end that is held or that lies over a dip. The isotope ratio is from the harmonic partition functions of the modes above. An error of 0.1 eV is a factor of 18 at 125 °C, and of 6 at 400 °C.", "forward at 125 °C": {"log10_per_second": {"HSE06": -14.5, "HISS": -17.4, "r²SCAN": -12.9}, "spread_in_decades": 4.5, "rate_over_that_with_D_for_every_moving_H": 3.6}, "forward at 400 °C": {"log10_per_second": {"HSE06": -3.1, "HISS": -4.8, "r²SCAN": -2.1}, "spread_in_decades": 2.7, "rate_over_that_with_D_for_every_moving_H": 2.3}, "reverse at 125 °C": {"log10_per_second": {"HSE06": -4.8, "HISS": -6.3, "r²SCAN": -4.7}, "spread_in_decades": 1.6, "rate_over_that_with_D_for_every_moving_H": 1.7}, "reverse at 400 °C": {"log10_per_second": {"HSE06": 2.7, "HISS": 1.8, "r²SCAN": 2.7}, "spread_in_decades": 0.9, "rate_over_that_with_D_for_every_moving_H": 1.8}}, "electrons_in_HSE06": {"gap of Ge, eV": 0.67, "start": {"iao_charges": {"H243": 0.0, "H244": 0.41, "Ge93": 0.1, "O208": -0.91}}, "top": {"iao_charges": {"H243": -0.05, "H244": 0.18, "Ge93": 0.4, "O208": -0.9}}, "end": {"iao_charges": {"H243": 0.02, "H244": 0.0, "Ge93": 0.55, "O208": -0.9}}}, "ends_in_HSE06": {"start": [{"atom": "H243", "bonds_angstrom": {"Ge93": 1.51}}, {"atom": "H244", "bonds_angstrom": {"O189": 0.957}}, {"atom": "Ge93", "bonds_angstrom": {"H243": 1.51, "Ge82": 2.414, "Ge87": 2.42, "Ge94": 2.52}, "bond_angles_degrees": [105.6, 106.3, 110.4, 110.4, 110.8, 113.1]}, {"atom": "O208", "bonds_angstrom": {"Al169": 1.744, "Al179": 1.755, "Al147": 1.905}, "bond_angles_degrees": [94.4, 125.1, 127.1]}], "end": [{"atom": "H243", "bonds_angstrom": {"H244": 0.744}}, {"atom": "H244", "bonds_angstrom": {"H243": 0.744}}, {"atom": "Ge93", "bonds_angstrom": {"O189": 1.849, "Ge82": 2.497, "Ge94": 2.538, "Ge87": 2.552}, "bond_angles_degrees": [93.8, 98.1, 104.5, 108.6, 121.6, 128.7]}, {"atom": "O208", "bonds_angstrom": {"Al169": 1.752, "Al179": 1.772, "Al147": 1.896}, "bond_angles_degrees": [92.6, 120.7, 135.4]}]}, "near_atoms_in_HSE06_angstrom": {"start": {"H244": [-0.17, 0.88, 1.21], "H243": [0.93, -0.29, -0.35], "O189": [0.69, 0.76, 1.61], "Ge93": [1.29, 0.32, -1.68], "Al147": [0.91, -0.84, 2.43], "O208": [-0.96, -1.2, 2.28], "O234": [1.0, -2.22, 0.96], "Al169": [-0.76, -2.5, 1.14], "O103": [-1.69, -2.53, -0.27], "Al153": [1.84, 2.18, 1.3], "O131": [0.84, 2.87, 0.01], "Ge82": [-0.61, 1.23, -2.86], "Ge90": [-2.26, 2.49, -1.57], "Ge87": [2.09, -1.51, -3.06], "O101": [-1.85, 3.32, -0.04], "O97": [-3.51, 1.56, -0.53], "Ge94": [3.09, 2.06, -1.42], "Al209": [-0.27, 4.03, 0.63], "O220": [0.99, -0.3, 4.22], "Al179": [-2.15, -1.16, 3.57], "O227": [-0.32, -3.98, 1.99], "Ge89": [-4.59, 0.04, -1.05], "O214": [-1.79, 0.37, 4.44], "Al229": [3.3, 0.06, 3.74], "O186": [-3.87, -0.97, 3.13], "O225": [-1.71, -2.66, 4.43], "Al144": [-0.74, -4.16, 3.73], "O167": [5.07, 0.42, 3.0], "Al123": [1.54, -1.8, 5.48]}, "top, those over 0.1 Å from the start": {"H244": [0.0, 0.0, 0.0], "H243": [-0.31, -0.43, -0.65], "O189": [0.95, 0.66, 0.96], "Ge93": [1.22, 0.4, -1.5], "Al147": [0.9, -0.41, 2.35], "O208": [-0.77, -1.15, 2.21], "O234": [1.1, -2.48, 0.47], "Al169": [-0.55, -2.48, 1.06], "O103": [-1.8, -2.54, -0.1], "Al153": [1.85, 2.2, 1.2], "O131": [0.93, 3.05, -0.07], "Ge87": [1.98, -1.55, -2.83], "Ge94": [3.16, 2.14, -1.38], "O220": [1.04, 0.22, 4.01], "Al179": [-2.08, -1.12, 3.46], "O227": [-0.19, -3.91, 2.02], "Al229": [3.16, 0.05, 3.74], "Al123": [1.6, -1.98, 5.65]}, "end, those over 0.1 Å from the start": {"H244": [-1.67, -0.28, -0.32], "H243": [-1.42, 0.26, 0.12], "O189": [1.14, 0.51, 0.65], "Ge93": [1.29, 0.49, -1.19], "Al147": [0.95, -0.74, 2.0], "O208": [-0.89, -1.15, 2.16], "O234": [0.96, -2.26, 0.74], "O103": [-1.76, -2.64, -0.23], "Al153": [1.89, 2.2, 1.18], "O131": [0.87, 2.99, -0.04], "Ge82": [-0.58, 1.23, -2.67], "Ge87": [1.97, -1.43, -2.72], "O97": [-3.59, 1.62, -0.55], "Ge94": [3.19, 2.17, -1.41], "O220": [1.01, 0.08, 3.76], "Al179": [-2.08, -1.12, 3.48], "Al229": [2.96, 0.06, 3.71], "Al123": [1.58, -2.05, 5.63]}}, "other_routes_in_r²SCAN": ["Its top lies 0.00 eV over the given one's."], "run_times": ["r²SCAN relaxation in our DFT code (242 atoms): 102 s on 16 vCPUs (AMD EPYC).", "r²SCAN single point with a search for lower states in our DFT code, 2 runs (241 to 242 atoms): 150 to 278 s each on 16 vCPUs (AMD EPYC).", "sketches of the reaction's routes from a model of springs: 6 s on 2 vCPUs (AMD EPYC).", "searches for saddles and their ends with a learned potential, and not DFT (243 atoms): 46 s on one shared H100.", "r²SCAN single point in our DFT code, 2 runs (243 atoms): 57 to 159 s each on 16 vCPUs (AMD EPYC, Intel Xeon).", "r²SCAN relaxation of a reaction's end in our DFT code, 4 runs (241 to 243 atoms): 173 to 467 s each on 16 vCPUs (AMD EPYC, Intel Xeon, Intel Xeon 6975P-C).", "search of the reaction's routes with the learned potential PET-MAD (243 atoms): 1,338 s on 16 vCPUs (AMD EPYC).", "r²SCAN relaxation of a reaction's end in our DFT code (243 atoms): 19 s on one H100.", "r²SCAN elastic band in our DFT code, 2 runs (243 atoms): 78 to 83 s each on one H100.", "r²SCAN single point with a search for lower states in our DFT code, 3 runs (243 atoms): 13 s each on one H100.", "HSE06 relaxation in our DFT code (242 atoms): 231 s on 32 vCPUs (AMD EPYC).", "HSE06 single point with a search for lower states in our DFT code, 4 runs (242 to 243 atoms): 44 to 51 s each on one H100.", "HSE06 relaxation of a reaction's end in our DFT code, 3 runs (241 to 243 atoms): 19 to 47 s each on one H100.", "HSE06 elastic band in our DFT code (243 atoms): 183 s on one H100.", "HSE06 single point with a search for lower states in our DFT code (241 atoms): 978 s on 32 vCPUs (AMD EPYC).", "HISS single point with a search for lower states in our DFT code, 3 runs (243 atoms): 60 to 82 s each on one H100.", "HISS single point with a search for lower states in our DFT code (242 atoms): 83 s on one H200.", "HISS single point with a search for lower states in our DFT code (241 atoms): 1,635 s on 32 vCPUs (Intel Xeon).", "r²SCAN displacements of hydrogen in our DFT code, 3 runs (243 atoms): 529 to 955 s each on 16 vCPUs (AMD EPYC, Intel Xeon)."]}